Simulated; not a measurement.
{"formula": "KHgPdCl6", "space_group": "C2", "property": "band gap", "method": {"name": "HSE06, without phonons or spin–orbit coupling", "program": "dft", "known_error": "In our one test on a magnet of a 4d or 5d metal HSE06's gap was about 2 eV wider than the measured one, and in 44 magnetic insulators of 3d metals it missed by 0.7 eV on average."}, "notes": ["Whether the gap is direct is judged in the zone of the magnetic cell, which is twice as large as the crystal's primitive cell and folds its bands.", "Spin–orbit coupling, which is left out, may change this gap.", "The remaining notes are on the crystal's structure and ground state.", "r²SCAN+rVV10 can choose the wrong magnetic order, or give one to a crystal that really has none."], "caution": "The crystal's structure or ground state is in some doubt; see the notes after the results.", "values": {"band_gap_eV": 2.07, "gap_type": "indirect", "least_direct_gap_eV": 2.12, "band_gap_with_spin_orbit_eV": null, "sizes_of_the_largest_moments_within_atomic_spheres_μB": {"Pd": 0.56, "Cl": 0.14}}, "structure": {"cell": {"a": 6.925, "b": 10.937, "c": 6.618, "beta": 93.74}, "sites": [["K", "2a", 0, 0, 0], ["Hg", "2b", 0, 0.6843, 0.5], ["Pd", "2b", 0, 0.3313, 0.5], ["Cl", "4c", 0.138, 0.4848, 0.7067], ["Cl", "4c", 0.163, 0.1847, 0.7042], ["Cl", "4c", 0.2151, 0.8197, 0.7349]], "relaxed_in": "r²SCAN+rVV10", "starting_structure": "a calculated one from the Alexandria database"}, "ground_state": {"method": "r²SCAN+rVV10", "program": "dft", "energy_above_hull_meV_per_atom": 73, "band_gap_eV": 0.98, "band_gap_with_spin_orbit_eV": 0.97, "magnetic_order": "antiferromagnetic", "kind_of_order_is_decided_in_this_method": false}, "notes_on_the_results": {"notes": ["HSE06 with spin–orbit coupling isn't set up here for magnets. The change that the coupling makes in r²SCAN+rVV10 would leave a gap of 2.06 eV, but what it does to this partly filled shell there needn't hold in HSE06.", "The remaining notes are on the crystal's structure and ground state.", "The magnetic order is undecided, since the lowest states are too close to rank with confidence."]}, "run_times": {"this_property": ["HSE06 single point with band energies (18 atoms, 18 k-points, bands at 8 k-points, spin-polarised): 97 s on 32 vCPUs (Intel Xeon)."]}}